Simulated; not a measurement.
{"material": "amorphous InGaZnO₄", "defect": "Nb in place of Ga", "method": "These results are calculated by density functional theory, in the hybrid HSE06 unless a key names another functional. The film is modelled by 6 periodic cells, with no surface, which were chosen from 8 for a low energy and a wide gap. First the learned potential PET-MAD-S 1.6 quenched them from the melt at about 60 K/ps, with springs to keep hot anions from pairing. r²SCAN then aged each by keeping whichever of over 100 local disturbances lowered it, and r²SCAN+rVV10 relaxed it to zero stress. Plain r²SCAN then relaxed its atoms once more. Each site is a random Ga atom of a cell. The film only relaxes about the defect, and isn't melted or annealed with it, so an impurity that was there during growth may be bonded otherwise. Our plane-wave PAW DFT code relaxed each charge at fixed volume and spin, first in r²SCAN (500 eV) from distorted starts and from the neighbouring charges' structures, and then in HSE06 (450 eV) from the best of those, at the k-point (¼, ¼, ¼), with Γ too for the band edges. Spin–orbit coupling and zero-point motion are left out. Charged cells have Kumagai and Oba's correction, and vertical levels that of Gake et al., both in our own code, with the film's dielectric constants from perturbation theory in r²SCAN, at Γ in one to three of its cells. A carrier that is trapped away from the defect gets a point charge of its own, even in a neutral cell. Where such a neutral has one pair and no spin, the defect's point charge is shifted by the dipole of the ions' moves. With a distant carrier the correction is rough, and can be off by more than the error stated below.", "known_error": "In our tests, mostly on vacancies, H and main-group guests in oxides and nitrides, a site's thermodynamic level in HSE06 moved by 0.05 eV in VASP at the same structures (root mean square), by 0.2 in a cell four times as large, and by 0.2 with 60% more starts, which moved a mean of six sites by 0.1. Most hardly moved, and a few by 1 eV or more. Those starts moved HSE06's vertical levels by 0.4 eV, and formation energies in both HSE06 and r²SCAN by 0.2, apart from two sites in Si₃N₄. Where we compared them, HSE06's gaps of such cells lay from about 1.5 eV under measured ones (SiO₂ and AlN) to about 1 over (Nb₂O₅), so whether a level near an edge is in a real film's gap isn't settled.", "check_against_measurements": "In HSE06, eleven vertical levels in amorphous oxides were 0.9 eV from measured absorption, photoemission and detrapping energies (root mean square), which misses our bar of 0.6, though an absorption also has the attraction that these leave out. The error in a change was 1.2 eV, against 2.1 for predicting none. HSE06's thermodynamic levels in two silicate glasses failed against redox potentials in melts: under 80% of pairs were in order, and changes were worse than predicting none. A melt compensates each charge and these cells don't, and the errors follow the defect's charge, by about 1 eV for each unit.", "definitions": "A level is the Fermi level at which two relaxed charges are equal in energy, whatever barrier lies between them. A vertical level keeps the atoms of its first charge, and has no attraction between electron and hole. Each method's edges are its own highest filled and lowest empty levels of the same cell with nothing added. They can be tail states, and they and the film's own traps can lie on the miscoordinated atoms that a fast quench leaves. U is the level at which a charge gains an electron less that at which it loses one. It is given only at sites where every carrier is on or beside the defect, and the spin on the Nb changes in both steps with no bond between anions made or broken, so its mean needn't be the difference of the mean levels. A carrier counts as spread if under about half of it lies in a sphere of 15 atoms' volume. So small a cell can't hold a shallow, hydrogen-like state. A state with no unpaired electron is spin-restricted. Each method has its own state of each charge, which is the lowest that it found before any correction, except that one with a spread carrier has to be 0.7 eV lower to count, and one with a carrier trapped elsewhere 0.5 eV. Charges that weren't tried can be lower, as the film itself can trap further carriers. A bond is any contact within 0.45 Å of the covalent radii's sum that no third atom bridges at over 80°. But two cations, or two anions, that have two N or O neighbours in common count as bonded only if they share a filled orbital near the gap. Formation energies have the Fermi level at the method's own valence edge, and exchange atoms with bcc Nb and α-Ga. They leave out what the glass itself gained, where undoing the defect shows a gain. If the Nb held all the change, its formal valence would be the charge plus 3. An atom's spin or share is that in its Voronoi cell. Where a state lists contacts between the film's cations, two that have an N or O neighbour in common appear only if they share a filled orbital near the gap. A real bond can be missing from that list.", "charges_tried": ["+2", "+1", "0", "−1"], "site": "4 of 6", "place_angstrom": [10.02, 4.22, 5.88], "bonds_of_the_Ga_that_was_there_in_r2scan": "O at 1.82, O at 1.83, O at 1.83, O at 1.89 Å", "the_host_cells_atoms_by_number_of_bonds_in_r2scan": {"Ga": {"4": 9, "5": 5, "6": 1}, "In": {"5": 5, "6": 10}, "O": {"3": 24, "4": 36}, "Zn": {"4": 11, "5": 4}}, "structure_before_relaxing_made_from_the_r2scan_host": {"lattice_angstrom": [[10.903, -0.011, -0.027], [-0.012, 10.698, -0.102], [-0.027, -0.1, 10.955]], "positions_angstrom": {"Ga1": [5.69, 5.49, 4.15], "Ga2": [9.83, 1.01, 4.79], "Ga3": [9.52, 4.23, 11.1], "Ga4": [4.11, -0.54, 3.29], "Ga5": [3.78, 9.61, 0.17], "Ga6": [2.34, 6.7, 9.95], "Ga7": [9.78, 8.36, 5.24], "Ga8": [8.16, 7.44, -0.08], "Ga9": [1.46, 1.82, 6.13], "Ga10": [1.55, 4.39, 7.52], "Ga11": [-0.01, 6.71, 0.47], "Ga12": [7.14, 2.9, 5.71], "Ga13": [5.01, 8.21, 5.47], "Ga14": [5.27, 1.11, 8.09], "In15": [8.59, 1.51, 8.51], "In16": [2.72, 9.09, 8.07], "In17": [6.26, 4.55, 12.26], "In18": [7.21, 10.22, 10.59], "In19": [3.75, 6.66, 1.92], "In20": [1.58, 0.93, 1.96], "In21": [7.14, 10.53, 5.3], "In22": [9.68, 1.56, 0.81], "In23": [7.26, 4.57, 8.95], "In24": [11.16, 9.44, 10.3], "In25": [0.88, 8.36, 2.6], "In26": [9.12, 5.59, 3.28], "In27": [4.13, 5.8, 7.1], "In28": [4.2, 4.17, -1.23], "In29": [3.87, 2.98, 3.33], "O30": [9.85, 7.59, 10.16], "O31": [3.21, 2.49, 10.66], "O32": [10.76, 5.06, 7.33], "O33": [8.02, 0.63, 1.49], "O34": [9.54, 3.87, 1.92], "O35": [7.96, 1.67, 4.49], "O36": [6.08, 3.6, 10.45], "O37": [9.01, 0.54, 6.68], "O38": [3.69, 0.23, 8.37], "O39": [5.23, 7.38, 3.78], "O40": [9.3, 10.7, 9.89], "O41": [10.69, 9.85, 1.39], "O42": [1.63, 2.57, 7.81], "O43": [3.7, 7.79, 6.78], "O44": [4.45, 4.93, 2.85], "O45": [3.91, 9.66, 4.97], "O46": [2.21, 10.51, 0.02], "O47": [7.72, 8.63, 1.25], "O48": [5.56, 3.63, 4.93], "O49": [2.52, 4.99, 6.0], "O50": [9.61, 8.48, 7.1], "O51": [2.04, 9.99, 3.12], "O52": [8.32, 4.37, 5.25], "O53": [5.74, 2.71, 2.07], "O54": [2.07, 6.73, 3.03], "O55": [0.3, 5.04, -0.19], "O56": [-0.04, 4.95, 4.36], "O57": [3.71, 8.11, 9.82], "O58": [3.05, 5.4, 11.16], "O59": [10.59, 1.43, 3.07], "O60": [8.25, 6.23, 7.98], "O61": [0.65, 8.06, 4.85], "O62": [8.11, 5.48, 10.88], "O63": [6.79, 0.59, 8.94], "O64": [1.24, 7.59, 8.7], "O65": [5.65, 6.68, 0.85], "O66": [0.68, 2.01, 0.3], "O67": [3.73, 1.06, 2.41], "O68": [1.96, 3.17, 2.44], "O69": [5.79, 6.15, 5.9], "O70": [6.55, 8.85, 6.33], "O71": [7.79, 3.18, 7.49], "O72": [5.41, 5.67, 8.77], "O73": [10.7, 2.55, 5.58], "O74": [2.7, 5.26, 8.66], "O75": [1.02, 10.36, 8.58], "O76": [4.71, 2.93, 8.02], "O77": [8.9, 2.84, 10.13], "O78": [7.13, 5.43, 2.98], "O79": [0.73, 0.15, 5.84], "O80": [7.06, 8.27, 9.62], "O81": [9.15, 9.87, 4.26], "O82": [2.93, 2.13, 5.09], "O83": [6.08, 10.27, 3.39], "O84": [8.66, 7.05, 4.75], "O85": [10.09, 7.01, 2.05], "O86": [5.94, 1.32, 6.31], "O87": [4.17, 8.82, 1.79], "O88": [1.47, 7.77, 0.44], "O89": [5.23, 10.69, 0.02], "Zn90": [7.69, 8.19, 7.76], "Zn91": [10.29, 6.86, 8.16], "Zn92": [1.55, 6.1, 4.72], "Zn93": [0.2, 3.35, 3.21], "Zn94": [1.78, 3.77, 0.58], "Zn95": [10.51, 10.23, 7.29], "Zn96": [5.43, 7.18, 9.97], "Zn97": [4.33, 2.7, 6.2], "Zn98": [8.96, 9.74, 2.29], "Zn99": [1.98, 9.57, 5.04], "Zn100": [7.74, 6.07, 6.13], "Zn101": [6.83, 1.35, 2.84], "Zn102": [2.18, 1.23, 9.48], "Zn103": [4.72, 1.74, 0.7], "Zn104": [6.16, 8.3, 2.34], "Nb105": [10.02, 4.22, 5.88]}}, "gap_in_hse06_ev": 2.78, "gap_in_r2scan_ev": 1.63, "levels": [{"charges": "+2/+1", "above_valence_edge_in_hse06_ev": null, "below_conduction_edge_in_hse06_ev": null, "notes_on_hse06": ["Here there is no value, as a carrier is spread over the cell at charge +1."]}, {"charges": "+1/0", "above_valence_edge_in_hse06_ev": null, "below_conduction_edge_in_hse06_ev": null, "notes_on_hse06": ["Here there is no value, as a carrier is spread over the cell at charge +1."]}, {"charges": "0/−1", "above_valence_edge_in_hse06_ev": null, "below_conduction_edge_in_hse06_ev": null, "notes_on_hse06": ["Here there is no value, as a carrier is spread over the cell at charge −1."]}, {"charges": "+2/0", "above_valence_edge_in_hse06_ev": 3.13, "below_conduction_edge_in_hse06_ev": -0.35, "above_valence_edge_in_r2scan_ev": 2.23, "notes_on_hse06": ["Here it lies above the conduction edge, so charge 0 is at best metastable.", "Here a carrier lies mainly on the film's atoms beyond the defect's first neighbours at charge 0, in a trap that the film has anyway or that the defect made."]}], "states_in_hse06": [{"charge": "+2", "unpaired_electrons": 0, "lowest_of_the_charges_tried_at_fermi_levels": "throughout the gap", "formation_energy_in_r2scan_ev": -6.16, "correction_included_in_hse06_ev": 0.48, "bonds_of_the_added_Nb": "O at 1.88, O at 1.91, O at 1.97, O at 2.08, O at 2.20, O at 2.30, O at 2.34 Å", "unpaired_electrons_tried_in_either_method": [0], "starts": {"HSE06": 1, "r²SCAN": 9}, "largest_force_ev_per_angstrom": 0.027, "relaxed_positions_of_atoms_that_moved_over_0.15_angstrom": {"Ga2": [9.87, 0.62, 5.06], "Ga3": [9.33, 4.18, 10.97], "Ga5": [3.81, 9.79, 0.15], "Ga6": [2.5, 6.81, 10.21], "Ga7": [9.78, 8.1, 5.37], "Ga8": [8.13, 7.39, -0.29], "Ga9": [1.12, 1.94, 7.15], "Ga10": [1.44, 4.82, 7.56], "Ga11": [-0.03, 6.67, 0.73], "Ga12": [7.01, 2.64, 5.51], "Ga13": [4.91, 8.36, 5.4], "Ga14": [5.37, 1.05, 7.89], "In15": [8.98, 1.5, 8.44], "In16": [2.91, 9.21, 8.08], "In17": [6.38, 4.65, 12.23], "In20": [1.75, 0.99, 2.06], "In21": [7.12, 10.37, 5.09], "In22": [9.68, 1.93, 1.97], "In23": [6.93, 4.11, 8.81], "In24": [11.07, 9.47, 10.52], "In25": [0.94, 8.45, 2.95], "In26": [9.17, 5.38, 3.37], "In27": [4.1, 5.98, 7.11], "In28": [3.88, 4.08, -1.36], "In29": [4.2, 2.98, 3.21], "O30": [9.9, 7.44, 10.24], "O31": [3.06, 2.57, 10.91], "O32": [10.78, 5.66, 7.32], "O33": [8.25, 0.56, 1.47], "O34": [9.0, 3.86, 1.8], "O35": [7.97, 1.43, 4.34], "O36": [5.76, 3.55, 10.52], "O37": [8.93, 0.33, 6.68], "O38": [3.69, 0.35, 8.12], "O40": [9.26, 10.28, 9.59], "O41": [10.8, 9.8, 1.63], "O42": [2.04, 3.25, 8.27], "O44": [4.62, 4.96, 2.79], "O45": [4.08, 9.95, 4.96], "O47": [7.75, 8.61, 1.07], "O48": [5.35, 3.49, 4.93], "O50": [9.4, 8.44, 7.17], "O51": [2.09, 10.16, 3.3], "O52": [8.23, 4.06, 4.93], "O53": [5.97, 2.72, 2.04], "O55": [0.18, 4.95, 0.16], "O56": [-0.11, 4.73, 4.68], "O59": [10.74, 1.56, 3.72], "O60": [8.2, 5.48, 7.69], "O61": [0.62, 7.94, 4.98], "O62": [7.94, 5.47, 10.8], "O63": [6.94, 0.43, 8.73], "O64": [0.95, 8.81, 8.61], "O66": [0.47, 2.06, 0.8], "O67": [3.9, 1.05, 2.41], "O68": [2.14, 3.13, 2.78], "O70": [6.61, 8.7, 6.24], "O71": [7.88, 3.03, 7.17], "O72": [5.23, 5.56, 8.8], "O73": [10.51, 3.05, 6.75], "O74": [2.47, 5.98, 8.6], "O75": [0.34, 11.8, 8.54], "O76": [4.96, 2.93, 7.98], "O77": [8.65, 3.04, 9.76], "O78": [7.17, 5.78, 2.95], "O79": [0.6, 0.26, 6.12], "O80": [7.04, 8.22, 9.44], "O81": [9.15, 9.57, 4.29], "O82": [2.33, 2.14, 5.65], "O83": [6.16, 10.05, 3.19], "O84": [8.9, 6.5, 5.25], "O85": [10.09, 7.0, 2.3], "O86": [5.97, 1.14, 6.14], "O87": [4.03, 8.86, 1.72], "O89": [5.31, 10.82, -0.06], "Zn90": [7.76, 9.37, 7.9], "Zn91": [10.42, 7.24, 8.33], "Zn92": [1.38, 6.09, 4.76], "Zn93": [0.98, 3.14, 4.37], "Zn94": [1.75, 3.91, 0.98], "Zn95": [10.65, 10.03, 7.54], "Zn97": [3.94, 3.0, 6.29], "Zn98": [9.0, 9.5, 2.26], "Zn99": [2.32, 10.8, 5.14], "Zn100": [7.4, 6.84, 6.51], "Zn101": [6.81, 1.14, 2.66], "Zn102": [1.61, 1.58, 10.04], "Zn103": [4.94, 1.98, 0.47], "Zn104": [6.22, 8.13, 2.23], "Nb105": [9.32, 4.5, 6.4]}}, {"charge": "+1", "unpaired_electrons": 1, "carriers": "some spread over the cell", "bonds_of_the_added_Nb": "O at 1.89, O at 1.91, O at 1.96, O at 2.08, O at 2.19, O at 2.29, O at 2.34 Å", "atoms_with_most_spin": [{"atom": "In16", "spin": 0.04, "from_the_added_atom_angstrom": 6.7, "bonds": "O at 2.00, O at 2.04, O at 2.08, O at 2.18 Å"}], "unpaired_electrons_tried_in_either_method": [1], "starts": {"HSE06": 2, "r²SCAN": 10}, "largest_force_ev_per_angstrom": 0.02, "relaxed_positions_of_atoms_that_moved_over_0.15_angstrom": {"Ga2": [9.87, 0.62, 5.06], "Ga3": [9.33, 4.19, 10.97], "Ga5": [3.8, 9.8, 0.15], "Ga6": [2.49, 6.82, 10.21], "Ga7": [9.79, 8.1, 5.37], "Ga8": [8.13, 7.4, -0.28], "Ga9": [1.11, 1.94, 7.15], "Ga10": [1.45, 4.81, 7.56], "Ga11": [-0.03, 6.67, 0.73], "Ga12": [7.01, 2.65, 5.51], "Ga13": [4.91, 8.35, 5.41], "Ga14": [5.36, 1.08, 7.89], "In15": [8.98, 1.51, 8.45], "In16": [2.9, 9.23, 8.07], "In17": [6.38, 4.65, 12.23], "In20": [1.74, 0.99, 2.06], "In21": [7.12, 10.38, 5.1], "In22": [9.68, 1.94, 1.97], "In23": [6.93, 4.13, 8.81], "In24": [11.06, 9.48, 10.52], "In25": [0.94, 8.46, 2.96], "In26": [9.17, 5.39, 3.37], "In27": [4.12, 5.98, 7.13], "In28": [3.88, 4.1, -1.35], "In29": [4.2, 2.98, 3.21], "O30": [9.9, 7.44, 10.24], "O31": [3.07, 2.58, 10.91], "O32": [10.8, 5.67, 7.31], "O33": [8.25, 0.57, 1.47], "O34": [8.99, 3.87, 1.8], "O35": [7.97, 1.44, 4.33], "O36": [5.76, 3.55, 10.52], "O37": [8.92, 0.33, 6.67], "O38": [3.68, 0.37, 8.13], "O40": [9.25, 10.29, 9.59], "O41": [10.81, 9.81, 1.64], "O42": [2.02, 3.24, 8.28], "O44": [4.63, 4.96, 2.79], "O45": [4.1, 9.95, 4.96], "O47": [7.75, 8.61, 1.08], "O48": [5.36, 3.51, 4.92], "O50": [9.39, 8.44, 7.17], "O51": [2.1, 10.16, 3.32], "O52": [8.24, 4.07, 4.93], "O53": [5.97, 2.72, 2.04], "O55": [0.18, 4.95, 0.15], "O56": [-0.1, 4.73, 4.68], "O59": [10.74, 1.57, 3.72], "O60": [8.22, 5.49, 7.69], "O61": [0.62, 7.94, 4.99], "O62": [7.94, 5.47, 10.8], "O63": [6.93, 0.45, 8.73], "O64": [0.94, 8.8, 8.62], "O66": [0.47, 2.08, 0.8], "O67": [3.9, 1.05, 2.41], "O68": [2.14, 3.14, 2.78], "O70": [6.61, 8.7, 6.24], "O71": [7.89, 3.04, 7.17], "O72": [5.25, 5.58, 8.81], "O73": [10.51, 3.05, 6.75], "O74": [2.48, 5.96, 8.61], "O75": [0.33, 11.8, 8.54], "O76": [4.95, 2.96, 7.97], "O77": [8.65, 3.05, 9.76], "O78": [7.17, 5.79, 2.96], "O79": [0.6, 0.26, 6.12], "O80": [7.05, 8.23, 9.44], "O81": [9.15, 9.57, 4.29], "O82": [2.33, 2.14, 5.65], "O83": [6.17, 10.05, 3.19], "O84": [8.9, 6.5, 5.25], "O85": [10.1, 7.0, 2.31], "O86": [5.97, 1.15, 6.13], "O87": [4.02, 8.87, 1.72], "O89": [5.31, 10.82, -0.05], "Zn90": [7.76, 9.39, 7.9], "Zn91": [10.43, 7.24, 8.33], "Zn92": [1.38, 6.09, 4.77], "Zn93": [0.98, 3.14, 4.37], "Zn94": [1.75, 3.92, 0.98], "Zn95": [10.65, 10.03, 7.54], "Zn97": [3.92, 3.06, 6.29], "Zn98": [9.0, 9.51, 2.26], "Zn99": [2.33, 10.8, 5.16], "Zn100": [7.41, 6.85, 6.52], "Zn101": [6.81, 1.14, 2.66], "Zn102": [1.61, 1.58, 10.04], "Zn103": [4.95, 1.98, 0.47], "Zn104": [6.24, 8.11, 2.25], "Nb105": [9.33, 4.51, 6.4]}}, {"charge": "0", "unpaired_electrons": 0, "carriers": "some trapped elsewhere in the film", "formation_energy_in_r2scan_ev": -1.71, "correction_included_in_hse06_ev": 0.12, "bonds_of_the_added_Nb": "O at 1.89, O at 1.92, O at 1.96, O at 2.06, O at 2.22, O at 2.23, O at 2.42 Å", "shortest_new_or_shortened_unbridged_contacts_between_the_films_cations": ["In16–Zn95 at 2.68 Å", "In16–Zn99 at 2.74 Å"], "trapped_pairs": [{"what": "a pair of electrons", "mainly_on": [{"atom": "In16", "share": 0.23, "from_the_added_atom_angstrom": 6.9, "bonds": "O at 2.10, O at 2.15, O at 2.39, Zn at 2.68, Zn at 2.74 Å"}, {"atom": "Zn99", "share": 0.13, "from_the_added_atom_angstrom": 6.0, "bonds": "O at 1.95, O at 2.09, O at 2.12, In at 2.74 Å"}]}], "other_minima": [{"uncorrected_energy_over_this_in_hse06_ev": 0.41, "unpaired_electrons": 0, "carriers": "some spread over the cell"}, {"uncorrected_energy_over_this_in_hse06_ev": 0.9, "unpaired_electrons": 2, "carriers": "some away from the defect"}, {"uncorrected_energy_over_this_in_hse06_ev": 1.08, "unpaired_electrons": 2, "carriers": "some away from the defect"}], "unpaired_electrons_tried_in_either_method": [0, 2], "starts": {"HSE06": 4, "r²SCAN": 17}, "largest_force_ev_per_angstrom": 0.036, "relaxed_positions_of_atoms_that_moved_over_0.15_angstrom": {"Ga1": [5.7, 5.48, 4.0], "Ga2": [9.44, 0.54, 5.08], "Ga3": [9.4, 4.19, 10.92], "Ga5": [3.84, 9.81, 0.07], "Ga6": [2.33, 7.13, 9.92], "Ga7": [9.8, 8.1, 5.26], "Ga8": [8.07, 7.42, -0.27], "Ga9": [0.84, 1.72, 7.18], "Ga10": [1.51, 4.63, 7.56], "Ga11": [0.0, 6.69, 0.66], "Ga12": [6.81, 2.74, 5.5], "Ga13": [4.99, 8.04, 5.37], "Ga14": [5.27, 1.48, 8.12], "In15": [8.74, 1.51, 8.34], "In16": [3.05, 9.43, 7.64], "In17": [6.42, 4.67, 12.17], "In20": [1.67, 0.82, 2.05], "In21": [6.53, 10.46, 5.26], "In22": [9.63, 1.94, 1.96], "In23": [7.05, 4.32, 8.89], "In24": [11.12, 9.67, 10.36], "In25": [0.98, 8.33, 2.84], "In26": [9.19, 5.34, 3.37], "In28": [3.92, 4.41, -1.19], "In29": [4.1, 2.98, 3.01], "O30": [9.83, 7.38, 10.23], "O31": [3.13, 2.71, 10.9], "O32": [10.83, 5.44, 7.32], "O33": [8.22, 0.57, 1.47], "O34": [9.0, 3.88, 1.73], "O35": [7.64, 1.37, 4.45], "O36": [5.79, 3.6, 10.46], "O37": [8.36, 0.2, 6.7], "O38": [3.85, 0.48, 8.7], "O39": [5.12, 7.34, 3.66], "O40": [9.16, 10.35, 9.48], "O41": [10.86, 9.86, 1.55], "O42": [1.68, 2.99, 8.28], "O43": [3.89, 7.71, 6.78], "O44": [4.62, 4.93, 2.53], "O45": [4.33, 9.79, 5.02], "O46": [2.2, 10.66, 0.01], "O47": [7.79, 8.65, 1.07], "O48": [5.22, 3.55, 4.77], "O49": [2.59, 4.83, 6.01], "O51": [2.08, 10.05, 3.44], "O52": [8.21, 4.0, 4.91], "O53": [5.95, 2.68, 1.96], "O55": [0.23, 4.94, 0.12], "O56": [-0.13, 4.58, 4.77], "O57": [3.76, 8.4, 9.67], "O58": [3.07, 5.75, 11.03], "O59": [10.43, 1.55, 3.8], "O60": [8.31, 5.57, 7.63], "O61": [0.63, 7.84, 4.89], "O62": [7.96, 5.45, 10.72], "O63": [6.79, 1.0, 9.04], "O64": [1.08, 8.27, 8.89], "O65": [5.72, 6.84, 0.72], "O66": [0.4, 1.98, 0.83], "O68": [2.02, 3.06, 2.78], "O69": [5.77, 5.99, 5.76], "O70": [6.66, 8.6, 6.21], "O71": [7.62, 3.17, 7.16], "O73": [10.13, 2.76, 6.91], "O74": [2.59, 5.73, 8.59], "O75": [0.67, 11.24, 8.6], "O76": [4.58, 3.28, 7.93], "O77": [8.77, 3.14, 9.63], "O78": [7.19, 5.66, 2.93], "O79": [0.14, 0.27, 6.08], "O80": [7.11, 8.35, 9.39], "O81": [9.12, 9.5, 4.21], "O82": [2.12, 1.92, 5.69], "O83": [6.1, 10.02, 3.15], "O84": [8.93, 6.48, 5.19], "O85": [10.14, 6.91, 2.27], "O86": [5.57, 1.4, 6.28], "O87": [3.96, 8.87, 1.69], "O89": [5.37, 10.8, 0.16], "Zn90": [8.11, 9.29, 7.84], "Zn91": [10.39, 7.02, 8.35], "Zn92": [1.39, 5.97, 4.75], "Zn93": [0.88, 2.92, 4.38], "Zn94": [1.55, 3.63, 0.89], "Zn95": [11.29, 9.61, 7.36], "Zn96": [5.42, 7.34, 9.81], "Zn97": [3.76, 2.86, 6.15], "Zn98": [9.05, 9.54, 2.24], "Zn99": [2.06, 10.52, 5.33], "Zn100": [7.42, 6.79, 6.39], "Zn101": [6.71, 1.06, 2.61], "Zn102": [2.28, 1.4, 9.63], "Zn103": [5.05, 2.01, 0.32], "Zn104": [6.21, 8.21, 2.18], "Nb105": [9.3, 4.41, 6.4]}}, {"charge": "−1", "unpaired_electrons": 1, "carriers": "some spread over the cell", "bonds_of_the_added_Nb": "O at 1.89, O at 1.92, O at 1.96, O at 2.06, O at 2.22, O at 2.22, O at 2.42 Å", "shortest_new_or_shortened_unbridged_contacts_between_the_films_cations": ["In16–Zn95 at 2.70 Å", "In16–Zn99 at 2.70 Å"], "atoms_with_most_spin": [{"atom": "In24", "spin": 0.04, "from_the_added_atom_angstrom": 6.8, "bonds": "O at 2.17, O at 2.23, O at 2.25, O at 2.26, O at 2.45, O at 2.50 Å"}], "unpaired_electrons_tried_in_either_method": [1, 3], "starts": {"HSE06": 2, "r²SCAN": 15}, "largest_force_ev_per_angstrom": 0.034, "relaxed_positions_of_atoms_that_moved_over_0.15_angstrom": {"Ga1": [5.7, 5.47, 4.0], "Ga2": [9.44, 0.54, 5.08], "Ga3": [9.4, 4.19, 10.92], "Ga5": [3.84, 9.81, 0.08], "Ga6": [2.34, 7.14, 9.91], "Ga7": [9.81, 8.1, 5.26], "Ga8": [8.08, 7.42, -0.28], "Ga9": [0.84, 1.73, 7.19], "Ga10": [1.52, 4.64, 7.55], "Ga11": [0.01, 6.69, 0.66], "Ga12": [6.81, 2.75, 5.49], "Ga13": [5.01, 8.03, 5.38], "Ga14": [5.27, 1.49, 8.12], "In15": [8.74, 1.51, 8.34], "In16": [3.05, 9.44, 7.6], "In17": [6.43, 4.67, 12.17], "In20": [1.68, 0.82, 2.06], "In21": [6.53, 10.46, 5.25], "In22": [9.63, 1.94, 1.96], "In23": [7.06, 4.32, 8.89], "In24": [11.11, 9.66, 10.38], "In25": [0.99, 8.33, 2.85], "In26": [9.2, 5.34, 3.36], "In28": [3.92, 4.41, -1.2], "In29": [4.11, 2.98, 3.01], "O30": [9.84, 7.39, 10.23], "O31": [3.14, 2.71, 10.9], "O32": [10.84, 5.45, 7.3], "O33": [8.23, 0.56, 1.47], "O34": [8.99, 3.88, 1.73], "O35": [7.63, 1.37, 4.44], "O36": [5.79, 3.6, 10.45], "O37": [8.34, 0.21, 6.69], "O38": [3.85, 0.49, 8.69], "O39": [5.11, 7.33, 3.66], "O40": [9.16, 10.35, 9.46], "O41": [10.87, 9.86, 1.58], "O42": [1.68, 3.01, 8.28], "O43": [3.91, 7.71, 6.79], "O44": [4.62, 4.93, 2.53], "O45": [4.37, 9.78, 5.03], "O47": [7.8, 8.64, 1.07], "O48": [5.23, 3.57, 4.77], "O49": [2.6, 4.83, 6.0], "O51": [2.09, 10.04, 3.46], "O52": [8.22, 4.01, 4.9], "O53": [5.96, 2.68, 1.96], "O55": [0.24, 4.94, 0.12], "O56": [-0.13, 4.58, 4.76], "O57": [3.76, 8.4, 9.67], "O58": [3.06, 5.75, 11.03], "O59": [10.42, 1.55, 3.8], "O60": [8.33, 5.58, 7.63], "O61": [0.64, 7.84, 4.9], "O62": [7.97, 5.46, 10.71], "O63": [6.79, 1.01, 9.04], "O64": [1.09, 8.27, 8.88], "O65": [5.72, 6.84, 0.73], "O66": [0.41, 1.98, 0.83], "O68": [2.02, 3.06, 2.78], "O69": [5.78, 6.0, 5.76], "O70": [6.67, 8.6, 6.21], "O71": [7.62, 3.18, 7.15], "O73": [10.14, 2.77, 6.9], "O74": [2.6, 5.74, 8.57], "O75": [0.68, 11.26, 8.6], "O76": [4.57, 3.29, 7.91], "O77": [8.78, 3.14, 9.62], "O78": [7.19, 5.68, 2.93], "O79": [0.12, 0.27, 6.09], "O80": [7.12, 8.35, 9.38], "O81": [9.12, 9.5, 4.21], "O82": [2.11, 1.92, 5.7], "O83": [6.1, 10.02, 3.14], "O84": [8.94, 6.48, 5.18], "O85": [10.15, 6.92, 2.27], "O86": [5.57, 1.41, 6.28], "O87": [3.96, 8.87, 1.69], "O89": [5.37, 10.8, 0.16], "Zn90": [8.1, 9.3, 7.83], "Zn91": [10.4, 7.02, 8.35], "Zn92": [1.4, 5.96, 4.75], "Zn93": [0.88, 2.91, 4.38], "Zn94": [1.55, 3.62, 0.9], "Zn95": [11.27, 9.62, 7.4], "Zn96": [5.42, 7.35, 9.81], "Zn97": [3.75, 2.86, 6.14], "Zn98": [9.06, 9.54, 2.24], "Zn99": [2.01, 10.51, 5.34], "Zn100": [7.43, 6.8, 6.4], "Zn101": [6.72, 1.05, 2.6], "Zn102": [2.28, 1.39, 9.64], "Zn103": [5.05, 2.01, 0.31], "Zn104": [6.22, 8.2, 2.17], "Nb105": [9.31, 4.42, 6.39]}}]}